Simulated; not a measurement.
{"series": "A free film of a compound in the phase polar orthorhombic (Pca2₁) with (011) faces, 5 layers of cations thick, at its crystal's own lattice, bare", "what_changes": "the compound", "about": "These values are gathered from the members' own records, and the series may have further members that aren't given here. A pair of members is compared in the methods that have both. The methods disagree on it if two put it in opposite orders, each by more than any stated margin, and it's otherwise too close to tell if one is within that margin. Signs are counted likewise. A percentage is null where the mean size is within the margin. Agreement between methods doesn't show that they're right.", "quantities": [{"quantity": "the film's energy over the compound's usual crystal, in meV per cation", "methods_and_checks": ["Single points, in VASP unless another code is named, on r²SCAN+rVV10 structures that the learned potential PET-MAD searched, at 0 K with static nuclei. One-shot HSE06 is HSE06's energy and levels on r²SCAN+rVV10's orbitals, without self-consistency. r²SCAN+rVV10's bare surface energies, as means over Wulff shapes, against 17 measured on oxides, nearly all by calorimetry on powders: 28% off on average (our mark is 25%), and 7 are too large in size; the changes between them are 79% off (mark 50%), and 37 of 49 go the right way. This missed our marks. The measurements disagree too: monoclinic ZrO2 has 3.45 J/m² by its heat of solution (Radha et al., 2009), and 1.93 by that of adsorbing water (Drazin and Castro, 2015). r²SCAN+rVV10's shifts of the outer atoms, against 18 from diffraction on TiO2, Al2O3, MgO and ZnO: 64% off on average (our mark is 40%), and 12 are too large in size; 16 of 18 have the right sign. This missed our marks. A search with twice the effort, from another seed, found a lower form, by over 0.02 J/m², in 0 of 40 bare films that keep their phase. The largest gain was 0.00 J/m², or 0% of their mean surface energy. The records give the forms so found, but a film with no such start may have missed as much."], "members": [{"member": "HfO2", "note": "A film that we count as having left this phase is 0.07 J/m² lower in r²SCAN+rVV10. Its faces have over 11 μC/cm² of uncancelled charge.", "r²SCAN+rVV10": 1039.5, "r²SCAN": 938.2, "PBEsol": 878.5, "LDA": 974.0, "one-shot HSE06": 881.4, "HSE06": 878.9}, {"member": "ZrO2", "note": "A film that we count as having left this phase is 0.09 J/m² lower in r²SCAN+rVV10. Its faces have over 11 μC/cm² of uncancelled charge.", "r²SCAN+rVV10": 949.9, "r²SCAN": 854.8, "PBEsol": 809.0, "LDA": 905.0, "one-shot HSE06": 817.6, "HSE06": 816.7}, {"member": "Hf0.5Zr0.5O2", "note": "A film that we count as having left this phase is 0.07 J/m² lower in r²SCAN+rVV10. Its faces have over 11 μC/cm² of uncancelled charge.", "r²SCAN+rVV10": 983.5, "r²SCAN": 885.2, "PBEsol": 835.1, "LDA": 930.2, "one-shot HSE06": 838.9, "HSE06": 836.6}], "agreement": {"margin": 3.0, "all methods": {"on_each_member's_sign": {"agree": 3, "disagree": 0}, "on_each_pair's_order": {"agree": 3, "disagree": 0}}, "r²SCAN against r²SCAN+rVV10": {"on_each_member's_sign": {"agree": 3, "disagree": 0}, "on_each_pair's_order": {"agree": 3, "disagree": 0}, "mean_difference": -98.2, "mean_absolute_difference_as_percent_of_the_mean_size": 9.9, "mean_absolute_difference_in_changes_between_members_as_percent_of_their_mean_size": 6.9}, "PBEsol against r²SCAN+rVV10": {"on_each_member's_sign": {"agree": 3, "disagree": 0}, "on_each_pair's_order": {"agree": 3, "disagree": 0}, "mean_difference": -150.0, "mean_absolute_difference_as_percent_of_the_mean_size": 15.1, "mean_absolute_difference_in_changes_between_members_as_percent_of_their_mean_size": 22.4}, "LDA against r²SCAN+rVV10": {"on_each_member's_sign": {"agree": 3, "disagree": 0}, "on_each_pair's_order": {"agree": 3, "disagree": 0}, "mean_difference": -54.6, "mean_absolute_difference_as_percent_of_the_mean_size": 5.5, "mean_absolute_difference_in_changes_between_members_as_percent_of_their_mean_size": 23.0}, "one-shot HSE06 against r²SCAN+rVV10": {"on_each_member's_sign": {"agree": 3, "disagree": 0}, "on_each_pair's_order": {"agree": 3, "disagree": 0}, "mean_difference": -145.0, "mean_absolute_difference_as_percent_of_the_mean_size": 14.6, "mean_absolute_difference_in_changes_between_members_as_percent_of_their_mean_size": 28.8}, "HSE06 against r²SCAN+rVV10": {"on_each_member's_sign": {"agree": 3, "disagree": 0}, "on_each_pair's_order": {"agree": 3, "disagree": 0}, "mean_difference": -147.0, "mean_absolute_difference_as_percent_of_the_mean_size": 14.8, "mean_absolute_difference_in_changes_between_members_as_percent_of_their_mean_size": 30.6}}}, {"quantity": "the film's gap, in eV", "methods_and_checks": ["Single points, in VASP unless another code is named, on r²SCAN+rVV10 structures that the learned potential PET-MAD searched, at 0 K with static nuclei. One-shot HSE06 is HSE06's energy and levels on r²SCAN+rVV10's orbitals, without self-consistency. The crystals' ionisation energies in HSE06, one-shot or self-consistent, against 9 from photoemission on oxides and GaN: 7% off on average (our mark is 10%), and 3 are too large in size; the changes between them are 71% off (mark 50%), and 24 of 27 go the right way. This missed our marks. A search with twice the effort, from another seed, found a lower form, by over 0.02 J/m², in 0 of 40 bare films that keep their phase. The largest gain was 0.00 J/m², or 0% of their mean surface energy. The records give the forms so found, but a film with no such start may have missed as much. One-shot gaps are wider than self-consistent ones by 10% in TiO2, 32% in CeO2, and within 5% of them in our other compounds that had both."], "members": [{"member": "HfO2", "note": "A film that we count as having left this phase is 0.07 J/m² lower in r²SCAN+rVV10. Its faces have over 11 μC/cm² of uncancelled charge.", "r²SCAN+rVV10": 2.94, "one-shot HSE06": 3.95, "HSE06": 3.74}, {"member": "ZrO2", "note": "A film that we count as having left this phase is 0.09 J/m² lower in r²SCAN+rVV10. Its faces have over 11 μC/cm² of uncancelled charge.", "r²SCAN+rVV10": 3.03, "one-shot HSE06": 4.15, "HSE06": 3.92}, {"member": "Hf0.5Zr0.5O2", "note": "A film that we count as having left this phase is 0.07 J/m² lower in r²SCAN+rVV10. Its faces have over 11 μC/cm² of uncancelled charge.", "r²SCAN+rVV10": 3.11, "one-shot HSE06": 4.2, "HSE06": 3.96}], "agreement": {"margin": 0.05, "all methods": {"on_each_member's_sign": {"agree": 3, "disagree": 0}, "on_each_pair's_order": {"agree": 2, "disagree": 0, "too_close_to_tell": 1}}, "one-shot HSE06 against r²SCAN+rVV10": {"on_each_member's_sign": {"agree": 3, "disagree": 0}, "on_each_pair's_order": {"agree": 2, "disagree": 0, "too_close_to_tell": 1}, "mean_difference": 1.07, "mean_absolute_difference_as_percent_of_the_mean_size": 35.5, "mean_absolute_difference_in_changes_between_members_as_percent_of_their_mean_size": 64.7}, "HSE06 against r²SCAN+rVV10": {"on_each_member's_sign": {"agree": 3, "disagree": 0}, "on_each_pair's_order": {"agree": 2, "disagree": 0, "too_close_to_tell": 1}, "mean_difference": 0.847, "mean_absolute_difference_as_percent_of_the_mean_size": 28.0, "mean_absolute_difference_in_changes_between_members_as_percent_of_their_mean_size": 52.9}}}, {"quantity": "the vacuum's level beside the polarisation's negative face, over that beside its positive one, in eV", "methods_and_checks": ["Single points, in VASP unless another code is named, on r²SCAN+rVV10 structures that the learned potential PET-MAD searched, at 0 K with static nuclei. One-shot HSE06 is HSE06's energy and levels on r²SCAN+rVV10's orbitals, without self-consistency. It hasn't been checked against measurements. A search with twice the effort, from another seed, found a lower form, by over 0.02 J/m², in 0 of 40 bare films that keep their phase. The largest gain was 0.00 J/m², or 0% of their mean surface energy. The records give the forms so found, but a film with no such start may have missed as much."], "members": [{"member": "HfO2", "note": "A film that we count as having left this phase is 0.07 J/m² lower in r²SCAN+rVV10. Its faces have over 11 μC/cm² of uncancelled charge.", "r²SCAN+rVV10": 1.55, "r²SCAN": 1.55, "PBEsol": 1.41, "LDA": 1.4}, {"member": "ZrO2", "note": "A film that we count as having left this phase is 0.09 J/m² lower in r²SCAN+rVV10. Its faces have over 11 μC/cm² of uncancelled charge.", "r²SCAN+rVV10": 1.31, "r²SCAN": 1.32, "PBEsol": 1.2, "LDA": 1.21}, {"member": "Hf0.5Zr0.5O2", "note": "A film that we count as having left this phase is 0.07 J/m² lower in r²SCAN+rVV10. Its faces have over 11 μC/cm² of uncancelled charge.", "r²SCAN+rVV10": 1.42, "r²SCAN": 1.42, "PBEsol": 1.3, "LDA": 1.3}], "agreement": {"margin": 0.05, "all methods": {"on_each_member's_sign": {"agree": 3, "disagree": 0}, "on_each_pair's_order": {"agree": 3, "disagree": 0}}, "r²SCAN against r²SCAN+rVV10": {"on_each_member's_sign": {"agree": 3, "disagree": 0}, "on_each_pair's_order": {"agree": 3, "disagree": 0}, "mean_difference": 0.00333, "mean_absolute_difference_as_percent_of_the_mean_size": 0.2, "mean_absolute_difference_in_changes_between_members_as_percent_of_their_mean_size": 4.2}, "PBEsol against r²SCAN+rVV10": {"on_each_member's_sign": {"agree": 3, "disagree": 0}, "on_each_pair's_order": {"agree": 3, "disagree": 0}, "mean_difference": -0.123, "mean_absolute_difference_as_percent_of_the_mean_size": 8.6, "mean_absolute_difference_in_changes_between_members_as_percent_of_their_mean_size": 12.5}, "LDA against r²SCAN+rVV10": {"on_each_member's_sign": {"agree": 3, "disagree": 0}, "on_each_pair's_order": {"agree": 3, "disagree": 0}, "mean_difference": -0.123, "mean_absolute_difference_as_percent_of_the_mean_size": 8.6, "mean_absolute_difference_in_changes_between_members_as_percent_of_their_mean_size": 20.8}}}, {"quantity": "the polar shift in the film's middle, as a percentage of the crystal's", "methods_and_checks": ["Single points, in VASP unless another code is named, on r²SCAN+rVV10 structures that the learned potential PET-MAD searched, at 0 K with static nuclei. One-shot HSE06 is HSE06's energy and levels on r²SCAN+rVV10's orbitals, without self-consistency. It hasn't been checked against measurements. A search with twice the effort, from another seed, found a lower form, by over 0.02 J/m², in 0 of 40 bare films that keep their phase. The largest gain was 0.00 J/m², or 0% of their mean surface energy. The records give the forms so found, but a film with no such start may have missed as much."], "members": [{"member": "HfO2", "note": "A film that we count as having left this phase is 0.07 J/m² lower in r²SCAN+rVV10. Its faces have over 11 μC/cm² of uncancelled charge.", "r²SCAN+rVV10": 80.0}, {"member": "ZrO2", "note": "A film that we count as having left this phase is 0.09 J/m² lower in r²SCAN+rVV10. Its faces have over 11 μC/cm² of uncancelled charge.", "r²SCAN+rVV10": 80.0}, {"member": "Hf0.5Zr0.5O2", "note": "A film that we count as having left this phase is 0.07 J/m² lower in r²SCAN+rVV10. Its faces have over 11 μC/cm² of uncancelled charge.", "r²SCAN+rVV10": 80.0}]}]}